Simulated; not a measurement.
{"formula": "Zr4Ni2Al5", "space_group": "P2/m", "property": "optical response and colour of a metal", "method": {"name": "r²SCAN", "program": "dft", "known_error": "In our tests on 21 metals, its reflectance near 633 nm missed the measured one by 4 percentage points in the median, but by 19 to 28 in copper, TiN and AuAl₂, and in an earlier test by 38 in VN."}, "notes": ["The spectrum is that of independent particles, without local fields or spin–orbit coupling. The free electrons' damping isn't calculated, but taken as 0.1 eV. The transitions between bands are smeared by 0.1 eV, and their lifetimes, which would smooth peaks and dips, are left out.", "A reflectance is a flat surface's at normal incidence, and the colour is that of its mirror reflection in daylight. They and ε are means over polarisations. The film is free-standing and has that mean ε, and the sunlight is AM1.5G. The sphere is far smaller than the wavelength, and a value for a range is a mean over photon energy.", "The lowest plasmon is taken as the first energy at which ε₁ rises through zero with an ε₂ under 2, or under 5 if that zero is sharp. The strongest peak of energy loss can lie far higher. Over 8 eV ε₁ often grazes zero, so the plasmon can be many eV wide, and another zero could have counted. Its energy hasn't been tested against measurement."], "structure": {"cell": {"a": 6.958, "b": 3.223, "c": 8.725, "beta": 94.23}, "sites": [["Zr", "2m", 0.2655, 0, 0.5572], ["Zr", "2m", 0.3276, 0, 0.1355], ["Ni", "2n", 0.4293, 0.5, 0.3636], ["Al", "1b", 0, 0.5, 0], ["Al", "2n", 0.0502, 0.5, 0.3135], ["Al", "2n", 0.3195, 0.5, 0.8448]], "relaxed_in": "r²SCAN", "starting_structure": "a guess, made by putting other elements into a structure that a learned potential had relaxed, and scaling its cell"}, "values": {"unscreened_plasma_energy_of_free_electrons_eV": 3.15, "least_unscreened_plasma_energy_over_polarisations_eV": 2.46, "polarisation_of_plasmon_and_onset": "in the direction in which the crystal conducts best", "lowest_plasmon_eV": 16.07, "interband_onset_eV": null, "reflectance_percent": {"450 nm": 54, "550 nm": 54, "633 nm": 55, "650 nm": 55}, "permittivity_at_633_nm": {"ε1": 1.9, "ε2": 24}, "interband_ε2": {"0.5 eV": 67, "0.75 eV": 50, "1 eV": 32, "1.25 eV": 28, "1.5 eV": 27, "2 eV": 23, "3 eV": 16, "5 eV": 8.9}, "colour_CIELAB": {"L*": 79, "a*": 0, "b*": 0, "C*": 0}, "sunlight_absorbed_by_an_opaque_piece_percent": 42, "daylight_through_a_10_nm_film_percent": 20, "width_of_hyperbolic_range_eV": 0.0, "absorption_of_a_small_sphere_in_water_um2_per_um3": {"400 to 700 nm": 13, "700 to 1350 nm": 4.9}, "mean_interband_ε2_from_800_to_2500_nm": 38}, "ground_state": {"method": "r²SCAN", "program": "dft", "energy_above_hull_meV_per_atom": 147, "magnetic_order": "none"}, "notes_on_the_results": {"notes": ["The free electrons' plasma energy is 3.15 eV (3.8 along b, 3.0 at 8° from a and 2.5 nearly perpendicular to the ab plane). The plasmon is given for light polarised in the direction in which the crystal conducts best. That polarisation's ε₁ first rises through zero at 1.09 eV, but with an ε₂ of 27 that is too damped to count as a plasmon. The lowest zero that is sharp, or has little loss, is the plasmon at 16.07 eV.", "For light polarised in the direction in which the crystal conducts best, the ε₂ of the transitions between bands is already over 1 at 0.3 eV, the lowest energy that is looked at, so no onset is given. A clear window, in which it stays under 1 just above the plasmon, is looked for only where the plasmon lies under 5 eV.", "At 633 nm, depending on the polarisation, the reflectance runs from 53 to 56%, a contrast of 3 points.", "The absorption of a small sphere of it in water has no strong, clear peak between 0.5 and 5 eV, but rises to 57 μm² per μm³ by 5 eV. The sphere's plasmon needs ε₁ near −3.5 and a small ε₂.", "From 2.08 eV to 2.81 eV, ε₁ is negative for one polarisation and positive for another, and that is the widest of several such stretches. But to count as hyperbolic it has to be larger in size than ε₂ in both, and no such range is 0.05 eV wide. Within that stretch it comes nearest at 2.47 eV, where ε is −1.6 + 21i at 19° from c and 1.7 + 22i at 15° from a."]}, "run_times": {"this_property": ["r²SCAN single point with independent-particle optics (11 atoms, 300 k-points, 150-point k-mesh for the optics, 140 bands, k·p interpolation between the k-points): 38 s on 16 vCPUs (AMD EPYC)."]}}